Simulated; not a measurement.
{"formula": "Cu2MgSiSe2S2", "space_group": "Fmm2", "property": "point defect", "of": {"defect": "Si vacancy"}, "method": {"name": "r²SCAN supercell at one k-point, searched from several starting structures in PBEsol, corrected for its size, and set against HSE06's band edges", "program": "VASP 6.6.1, with our DFT code for the band edges and the permittivity, and pydefect 0.10.1 for the correction"}, "notes": ["Charges from +2 to −4 were calculated, in a supercell of 48 atoms whose images lie 10.2 Å apart. There, at one mean-value k-point, away from Γ, VASP relaxed 48 defect structures with PBEsol, and then, with r²SCAN, the best at each charge that the defect held. A relaxation stops, often at its first step in the second functional, once it is predicted to gain under 4 meV more in the first or 8 meV in the second, and that gain is counted. One that runs out of steps may have up to 50 meV left. The size correction (after Kumagai and Oba) uses a static permittivity of 8.5 to 8.9 by axis.", "The remaining notes are on the crystal's structure and ground state.", "r²SCAN puts Cu's and Ag's filled d levels too high, so such a compound's gap is typically 0.6 to 1.1 eV too narrow, and can close."], "caution": "Some of these results are doubtful; see the notes after them.", "structure": {"cell": {"a": 7.811, "b": 7.832, "c": 10.548}, "sites": [["Cu", "8b", 0.25, 0.25, 0], ["Mg", "4a", 0, 0, 0.2234], ["Si", "4a", 0, 0, 0.7328], ["Se", "8c", 0, 0.2318, 0.864], ["S", "8d", 0.2214, 0, 0.6101]], "relaxed_in": "r²SCAN", "starting_structure": "a calculated one from the Open Quantum Materials Database"}, "values": {"host_band_gap_eV": 2.41, "stable_charges": null, "transition_levels": [{"charges": "0/-1", "above_valence_band_eV": null, "below_conduction_band_eV": null}, {"charges": "-1/-2", "above_valence_band_eV": null, "below_conduction_band_eV": null}, {"charges": "-2/-3", "above_valence_band_eV": 1.75, "below_conduction_band_eV": 0.66}], "formation_energy_with_fermi_level_at_valence_band_top_eV": {"+2": 2.65, "0": null, "-1": null, "-2": 5.51, "-3": 7.26, "-4": 9.79}, "formation_energy_with_fermi_level_in_mid_gap_eV": null, "growth_for_these_energies": {"favours_the_defect": "most", "chemical_potentials_from_elements_at_0_K_eV": {"Si": -0.88}, "in_equilibrium_with": ["the phases into which the crystal would decompose, in its place", "elemental Cu", "solid Mg₂SiS₄ from the Materials Project", "solid MgS from the Materials Project", "solid Cu₃SiS₄ from Alexandria"]}, "opposite_growth": {"chemical_potentials_from_elements_at_0_K_eV": {"Si": -0.4}, "in_equilibrium_with": ["the phases into which the crystal would decompose, in its place", "elemental Cu", "solid Cu₄Si from our own calculations"], "adds_to_formation_energy_eV": 0.48}, "unpaired_electrons": {"-1": 1, "-2": 0, "-3": 1}}, "ground_state": {"method": "r²SCAN", "program": "our DFT code", "energy_above_hull_meV_per_atom": 25, "magnetic_order": "none"}, "notes_on_the_results": {"notes": ["Aligned by the mean electrostatic potential, HSE06's valence-band top lies 0.67 eV below r²SCAN's, and its conduction-band bottom 0.07 eV above r²SCAN's, whose gap is 1.67 eV with the supercell's settings. Unless it is said below, a deep level stays put while those edges move, so its depth changes by that edge's shift.", "The level (0/−1) isn't given: a further hole may well be held like the one before it, but this method can't show how deeply. It isn't clear whether one of its orbitals shifts with a band edge from r²SCAN to HSE06, which leaves its level (−1/−2) unsettled.", "At a charge of −3, with one unpaired electron and 47% of the atoms' spin on two Se and one Cu, its 2 nearest S (at first 2.16 Å away) move about 0.05 Å outwards, and its 2 nearest Se (at first 2.28 Å away) move about 0.05 Å inwards. At a charge of −2, its 2 nearest S (at first 2.16 Å away) move about 0.05 Å outwards, and its 2 nearest Se (at first 2.28 Å away) move about 0.15 Å inwards. At a charge of −1, with one unpaired electron and 75% of the atoms' spin on two S and four Cu, its 2 nearest S (at first 2.16 Å away) move about 0.1 Å outwards, and its 2 nearest Se (at first 2.28 Å away) move about 0.15 Å inwards. At a charge of +2, one Se atom nearby moves 2.1 Å, into the empty site, and then has 2 S at 2.29 to 2.34 Å and 1 Se at 2.44 Å.", "At a charge of 0 it or the atoms near it can rearrange, but the best such structure that was found misses being stable by 0.48 eV where it comes nearest: one Se atom nearby moves 2.7 Å, into the empty site, and then has 2 S at 2.43 to 2.51 Å and 1 Se at 2.54 Å.", "These energies put the crystal 25 meV per atom above its competing phases of other formulas, which is within the functional's error, so it is taken as level with them, which narrows the chemical potentials' range or fixes them.", "At a charge of −2 the defect can capture a hole from the valence-band top, which frees 1.42 eV. Its luminescence isn't settled, since its level (−1/−2) turns on whether one of its orbitals moves with a band edge, which is in doubt, so these numbers are only for information. The atoms then move, by 1.6 amu^½ Å in mass-weighted distance, and give 0.11 eV to phonons, so the emission peaks at 1.31 eV. Of that relaxation, 0.07 eV is the correction for the cell's size, mostly for the ions' polarisation beyond it. The motion and its forces are only those within the cell. They relax too little within the cell for the phonons' energy to be told from noise, but by a classical estimate the band is 0.18 eV wide at half its height at 300 K. As it came, that energy is 32 meV, for a Huang–Rhys factor of 3.5, which is only for information. The two states' parabolas cross 3.8 eV up, which is the classical barrier to capture without light. Any error in HSE06's gap passes into these energies.", "At a charge of +2 and 0 at least one starting structure didn't settle, or rearranged the whole cell, and is left out. At a charge of −2 or above, the vacancy's holes can bond the anions around it in many ways. So further starting structures brought those anions together, or moved one towards the empty site. The most promising new structures, if any, were also relaxed in r²SCAN, and count where it finds them clearly lower. A still lower one isn't ruled out.", "These further numbers aren't settled. By r²SCAN's own states, at +2, +1, 0, −1, −2, −3 and −4, (0/−1) lies 0.00 eV inside the valence band, and (+2/−1) lies 0.48 eV above the valence-band top. At a charge of −3 the search for a trapped hole found one that is bound by 2.24 eV, but only 24% of it lies on its leading atom. The distortion that traps the hole costs 0.08 eV, so that its light would peak at 0.10 eV.", "The closed shell at a charge of −4 didn't come out stable, but may be, since in r²SCAN the size correction and the valence-band top's move to HSE06's come to over two thirds of its level's height. Whether a charge more positive than 0 is stable isn't known, since that turns on an energy that this method can't give.", "These numbers aren't settled, and are only for information. The charges that came out stable are +2, −1, −2 and −3. With the Fermi level at the valence-band top, the formation energy came out at 3.15 eV at a charge of +1, 3.95 eV or less at 0 and 4.09 eV at −1. A bound isn't a run's energy, but that of the next charge with a weakly bound carrier added. Counted from the valence-band top, the runs put the level (+2/−1) at 0.48 eV and the level (−1/−2) at 1.42 eV. In mid-gap the formation energy came out at 2.89 eV.", "The size correction reaches 4.4 eV, so the energy at a charge of −3 and −4 is less sure. At a charge of +2 it has in effect become Se on Si's site beside a vacancy of Se. No barrier to that change was calculated, so a plain vacancy may persist, with other levels. Only the nearest neighbours are listed, so longer bonds may be left out. HSE06 often makes so wide a gap too narrow, by a few tenths of an eV or, in the widest, by over 2 eV, so levels may lie further from one edge or both than is given, and one just inside the true gap may be missed. The edges' error also passes into the formation energies of charged states, and of those with a shallow or localised carrier."], "on_the_method": {"known_error": "This sort of defect wasn't checked systematically, but donors' levels deeper than 0.1 eV were 0.4 eV from measured ones on average, and anion vacancies' 0.6 eV; formation energies were 0.5 eV off for Schottky and Frenkel pairs, nearly all in halides, and a like calculation of neutral oxygen vacancies was 0.8 eV off."}}, "run_times": {"this_property": ["Our DFT code, r²SCAN single point (8 atoms, 4×4×4 k-mesh): 8 s on 4 vCPUs (AMD EPYC).", "Our DFT code, HSE06 single point with band energies (8 atoms, 4×4×4 k-mesh, bands at 3 k-points): 46 s on 16 vCPUs (AMD EPYC).", "Our DFT code, r²SCAN single point with band energies (8 atoms, 128 k-points, bands at 4 k-points): 9 s on 4 vCPUs (AMD EPYC).", "Our DFT code, r²SCAN DFPT Γ-point phonons, permittivity and Born charges with their ground state (8 atoms, 96 k-points, further k-points of its own for the field's response): 42 s on 16 vCPUs (AMD EPYC).", "pydefect, finite-size charge corrections, 52 runs: 2 to 3 s each on 4 vCPUs (AMD EPYC), summing to 2.1 min.", "Its runs, timed or not, include those on the perfect crystal, and any on an element, but not those behind its hull of competing phases."]}}